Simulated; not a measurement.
{"formula": "CaPdAs", "space_group": "P-6m2", "property": "optical response and colour of a metal", "method": {"name": "r²SCAN", "program": "dft", "known_error": "In our tests on 21 metals, its reflectance near 633 nm missed the measured one by 4 percentage points in the median, but by 19 to 28 in copper, TiN and AuAl₂, and in an earlier test by 38 in VN."}, "notes": ["The spectrum is that of independent particles, without local fields or spin–orbit coupling. The free electrons' damping isn't calculated, but taken as 0.1 eV. The transitions between bands are smeared by 0.1 eV, and their lifetimes, which would smooth peaks and dips, are left out.", "A reflectance is a flat surface's at normal incidence, and the colour is that of its mirror reflection in daylight. They and ε are means over polarisations. The film is free-standing and has that mean ε, and the sunlight is AM1.5G. The sphere is far smaller than the wavelength, and a value for a range is a mean over photon energy. The dip is the lowest clear local minimum from 390 to 750 nm, and its place is only rough.", "The lowest plasmon is taken as the first energy at which ε₁ rises through zero with an ε₂ under 2, or under 5 if that zero is sharp. The strongest peak of energy loss can lie far higher."], "structure": {"cell": {"a": 4.248, "c": 4.073}, "sites": [["Ca", "1a", 0, 0, 0], ["Pd", "1d", "1/3", "2/3", 0.5], ["As", "1f", "2/3", "1/3", 0.5]], "relaxed_in": "r²SCAN", "starting_structure": "a calculated one from the Alexandria database"}, "values": {"unscreened_plasma_energy_of_free_electrons_eV": 5.18, "least_unscreened_plasma_energy_over_polarisations_eV": 3.47, "polarisation_of_plasmon_and_onset": "across c", "lowest_plasmon_eV": 1.73, "interband_onset_eV": 0.59, "width_of_clear_window_above_plasmon_eV": 0.0, "reflectance_percent": {"450 nm": 41, "550 nm": 35, "633 nm": 32, "650 nm": 30}, "permittivity_at_633_nm": {"ε1": 3.8, "ε2": 6.2}, "dip_in_reflectance": {"wavelength_nm": 710, "reflectance_percent": 15}, "interband_ε2": {"0.5 eV": 0.17, "0.75 eV": 12, "1 eV": 19, "1.25 eV": 2.5, "1.5 eV": 0.46, "2 eV": 5.9, "3 eV": 12, "5 eV": 6.2}, "colour_CIELAB": {"L*": 66, "a*": 0, "b*": -8, "C*": 8}, "sunlight_absorbed_by_an_opaque_piece_percent": 48, "daylight_through_a_10_nm_film_percent": 53, "width_of_hyperbolic_range_eV": 0.46, "absorption_of_a_small_sphere_in_water_um2_per_um3": {"400 to 700 nm": 17, "700 to 1350 nm": 15}, "mean_interband_ε2_from_800_to_2500_nm": 8.0}, "ground_state": {"method": "r²SCAN", "program": "dft", "energy_above_hull_meV_per_atom": 0, "magnetic_order": "none"}, "notes_on_the_results": {"notes": ["The free electrons' plasma energy is 5.18 eV (5.9 across c and 3.5 along c). The plasmon is given for light polarised across c, where the crystal conducts best. With the transitions between bands, the lowest plasmon lies at 1.73 eV, where that polarisation's ε₁ rises through zero and ε₂, with the free electrons' part, is 1.8. By axis, the lowest plasmons are: 1.73 eV across c and 1.18 eV along c.", "Up to 8 eV, the mean ε₂ of the transitions between bands has local peaks of 25 at 0.9 eV, 14 at 2.9 eV and 6.4 at 4.8 eV. For light polarised across c, the ε₂ of the transitions between bands first reaches 1 at 0.59 eV. It is over 1 at the plasmon, so no clear window, in which it would stay under 1, opens there.", "At 633 nm, by axis, ε is 1.7 + 9.0i across c and 8.0 + 0.67i along c. Depending on the polarisation, it reflects 37% across c and 23% along c, a contrast of 14 points.", "Between 0.5 and 5 eV, a small sphere of it in water absorbs with its most prominent peak at 1.65 eV, where its cross-section for each volume is 112 μm² per μm³ and ε is −3.7 + 1.0i for the polarisation that absorbs most. The sphere's plasmon needs ε₁ near −3.5 and a small ε₂.", "From 1.24 eV to 1.70 eV the crystal is hyperbolic: ε₁ is negative for one polarisation and positive for another, and in both larger in size than ε₂. The loss matters least at 1.52 eV, where ε is −9.2 + 1.5i across c and 4.1 + 0.48i along c. Its lower end is set by the positive ε₁, and just beyond it ε is 0.74 + 0.80i along c. Its upper end is set by the negative ε₁, and just beyond it ε is −0.90 + 1.4i across c."]}, "run_times": {"this_property": ["r²SCAN single point with independent-particle optics (3 atoms, 1,100 k-points, 51 bands, k·p interpolation between the k-points): 38 s on 4 vCPUs (Intel Xeon)."]}}